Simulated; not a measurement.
{"formula": "Zr2Ti5Co2Zn", "space_group": "P4/mbm", "property": "magnetic ground state among collinear orders", "method": {"name": "r²SCAN", "program": "dft", "known_error": "On metals of V to Ni other than oxides and halides in our tests, it told rightly whether a magnet has a net moment or is an antiferromagnet in 82 of 96, made strong magnets' net moments 14% too large on average, and gave moments to 13 of 22 that have no magnetic order. Its competing phases and elements may have used any of our builds. Put on one zero, their energies agreed within 0.13 meV per atom in nine of ten, but about one magnetic run in fifty ended in another state."}, "notes": ["The moments are spins alone, and a site's is that within a sphere whose radius is about 0.4 of its atom's shortest bond.", "A label such as Ti1 counts that element's sites, in the structure's order.", "Moments that are too large can reverse the polarisation's sign, as they do in iron.", "r²SCAN puts the magnetic metals Cr, Fe and Co too low in energy beside many of their compounds, so one that has been made can seem unstable, most of all where that element is among its competing phases.", "In our tests r²SCAN made most magnetic metals' net moments too large, a few by over half. A weak moment can be several times too large, and even a large one may not be real."], "caution": "Some of these results are doubtful; see the notes after them.", "structure": {"cell": {"a": 10.412, "c": 3.071}, "sites": [["Zr", "4g", 0.1762, 0.6762, 0], ["Ti", "2c", 0, 0.5, 0.5], ["Ti", "8j", 0.0608, 0.2068, 0.5], ["Co", "4g", 0.372, 0.872, 0], ["Zn", "2a", 0, 0, 0]], "relaxed_in": "r²SCAN", "starting_structure": "a calculated one from the Alexandria database"}, "values": {"magnetic_order": "ferrimagnetic", "kind_of_order_is_decided_in_this_method": false, "net_moment_μB_per_formula_unit": 0.63, "magnetisation_T": 0.044, "site_moments_μB": {"Ti1": 0.05, "Ti2": 0.1, "Co": -0.13}, "spin_polarisation_at_fermi_level_percent": -8, "list_of_orders": [{"order": "weak moments", "energy_meV_per_magnetic_atom": 0}, {"order": "no moments", "energy_meV_per_magnetic_atom": 0.8}]}, "ground_state": {"method": "r²SCAN", "program": "dft", "energy_above_hull_meV_per_atom": 50}, "notes_on_the_results": {"notes": ["By their coarse meshes of k-points, the list's energies can be several meV off.", "The polarisation is averaged over about 0.1 eV, and is negative since it favours the minority spin.", "The magnetic order is undecided, since the lowest states are too close to rank with confidence. One of them has no moments, and the values are for another. Spins are opposed in all of the Co–Ti2 pairs at 2.41 Å and in none of the Co–Co pairs at 3.07 Å. DFT often gives a metal weak moments that the real one lacks, so this one's may not be real.", "This is the lowest state found from seven collinear starts. The list's distances and energies, per magnetic atom, are from rougher runs with fewer k-points, on the structure relaxed from parallel spins. With the full k-points, and relaxed only where that promised a gain, the best other state whose large spins aren't parallel, which has no moments, lies 0.7 meV per magnetic atom higher. The atoms that count as magnetic here are 4/5 of the Ti and all of the Co."]}}